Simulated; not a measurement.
{"formula": "Mg3HgS4", "space_group": "P-43m", "property": "point defect", "of": {"defect": "La on Hg's site"}, "method": {"name": "r²SCAN supercell at one k-point, searched from several starting structures in PBEsol, corrected for its size, and set against HSE06's band edges", "program": "VASP 6.6.1, with our DFT code for the band edges and the permittivity, and pydefect 0.10.1 for the correction"}, "notes": ["Charges from +1 to −1 were calculated, in a supercell of 48 atoms whose images lie 9.9 Å apart. There, at one mean-value k-point, away from Γ, VASP relaxed ten defect structures with PBEsol, and then, with r²SCAN, the best at each charge that the defect held. A relaxation stops, often at its first step in the second functional, once it is predicted to gain under 4 meV more in the first or 8 meV in the second, and that gain is counted. One that runs out of steps may have up to 50 meV left. The size correction (after Kumagai and Oba) uses a static permittivity of 8.5.", "The band edges are HSE06's, by our DFT code, 3.0 eV apart. Aligned by the mean electrostatic potential, HSE06's valence-band top lies 0.41 eV below r²SCAN's, and its conduction-band bottom 0.17 eV above r²SCAN's, whose gap is 2.40 eV with the supercell's settings. These values leave out spin–orbit coupling, which narrows the ground state's gap by 0.02 eV. Unless it is said below, a deep level stays put while those edges move, so its depth changes by that edge's shift.", "Only the nearest neighbours are listed, so longer bonds may be left out.", "The remaining notes are on the crystal's structure and ground state.", "The gap in r²SCAN is typically 20 to 30% too narrow, by our tests."], "caution": "Some of these results are doubtful; see the notes after them.", "structure": {"cell": {"a": 5.724}, "sites": [["Mg", "3c", 0, 0.5, 0.5], ["Hg", "1a", 0, 0, 0], ["S", "4e", 0.2587, 0.2587, 0.2587]], "relaxed_in": "r²SCAN", "starting_structure": "a calculated one, made by putting other elements into a structure from the Materials Project or the Crystallography Open Database and relaxing it with the learned potential PET-OMat"}, "values": {"stable_charges": null, "transition_levels": null, "formation_energy_with_fermi_level_at_valence_band_top_eV": null, "formation_energy_with_fermi_level_in_mid_gap_eV": null}, "ground_state": {"method": "r²SCAN", "program": "our DFT code", "energy_above_hull_meV_per_atom": 34, "magnetic_order": "none"}, "notes_on_the_results": {"notes": ["The defect's levels aren't settled, since at a charge of −1 the whole cell rearranged. Started from the same rearrangement, the perfect supercell gains nothing that matters in PBEsol, so the rearrangement is the defect's own, and reaches too far for this cell.", "The study goes on without counting those runs of the defect, so none of the numbers below is settled. That leaves no calculated state at a charge of −1, though one there may be stable. It may lie far lower, so any formation energy below may be far too high, and any charge beyond those that were calculated is a guess. As the Fermi level rises through the gap, the defect's charge goes from +1 to 0. (+1/0) is shallow: no deeper state of its electron was found, and a hydrogen-like model with a calculated band mass of 0.24 free-electron masses binds it by roughly 0.045 eV.", "At a charge of +1, it has 4 S at 2.74 Å, where Hg had 4 S at 2.57 Å.", "Formation energy, not settled: 1.24 eV with the Fermi level in mid-gap (−0.25 eV at the valence-band top and 2.69 eV at the conduction-band bottom), under the conditions of growth that favour the defect most, with chemical potentials, counted from the elements at 0 K, of −5.57 eV for La and 0.00 eV for Hg, in equilibrium with elemental Hg, solid HgS from the Materials Project and solid La₂S₃ from the Materials Project. Where the energy is below zero, the defect would form until it had moved the Fermi level. These energies put the crystal 34 meV per atom above its competing phases of other formulas, so it is taken as level with them, which narrows the chemical potentials' range or fixes them.", "At a charge of −1 at least one starting structure didn't settle, or rearranged the whole cell, and is left out. Where La has a partly filled d or f shell, its levels are less sure, since r²SCAN misplaces such a shell.", "These further numbers aren't settled. A state at a charge of −1 isn't counted, since the whole cell rearranged. If it is counted, then by r²SCAN's own states, at +1 and −1, the uncounted state at a charge of −1 misses being stable by 0.46 eV.", "Another form of this crystal is 4 meV per atom lower, so this one may be unstable to a distortion that this supercell can't hold."], "on_the_method": {"known_error": "Twenty donors' levels were 0.15 eV from measured ones on average, but the seven deeper than 0.1 eV were 0.4 off and the worst 1.4; formation energies were 0.5 eV off for Schottky and Frenkel pairs, nearly all in halides, and a like calculation of neutral oxygen vacancies was 0.8 eV off."}}, "run_times": {"this_property": ["Our DFT code, r²SCAN single point (8 atoms, 54 k-points): 3 s on 4 vCPUs (AMD EPYC 9R45).", "Our DFT code, HSE06 single point with band energies (8 atoms, 54 k-points, bands at 2 k-points): 20 s on 16 vCPUs (AMD EPYC).", "Our DFT code, r²SCAN single point with band energies (8 atoms, 5×5×5 k-mesh, bands at 4 k-points): 5 s on 4 vCPUs (Intel Xeon 6975P-C).", "Our DFT code, r²SCAN DFPT Γ-point phonons, permittivity and Born charges with their ground state (8 atoms, 5×5×5 k-mesh, further k-points of its own for the field's response): 23 s on 16 vCPUs (AMD EPYC).", "pydefect, finite-size charge corrections, 17 runs: 2 to 3 s each on 4 vCPUs (Intel Xeon), summing to 36 s.", "Its runs, timed or not, include those on the perfect crystal, and any on an element, but not those behind its hull of competing phases."]}}